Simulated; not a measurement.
{"formula": "LuFe2Si2", "space_group": "I4/mmm", "property": "magnetocrystalline anisotropy and orbital moments", "method": {"name": "r²SCAN with spin–orbit coupling, in the projected form, by second variation, summed by tetrahedra", "program": "dft", "known_error": "On 20 ferromagnetic metals in our tests, given their measured structures and orders, it had the measured easy direction for 16 and the anisotropy constant within a factor of two for 10, but another order can reverse its sign. r²SCAN has no unique form for spins that can tilt. On 60 random magnets with small cells, in the DFT code but with smearing, older PAW data and coarser k-meshes, the spin–orbit part in its multicollinear form, which we trust less, differed from the projected form's by a median of 21%, and had the other sign for 6. In the projected form, second variation came within 10% of self-consistent runs for 56 of the 58 of those that had both."}, "notes": ["These values belong to the calculated collinear order, which may well not be the real one, and another order would have others.", "The anisotropy is for 0 K, and includes the dipolar energy. We haven't tested the orbital moments against measurements.", "The remaining notes are on the crystal's structure and ground state.", "r²SCAN can give a metal moments that are too large, or that the real one lacks, and can choose the wrong order."], "caution": "The crystal's structure or ground state is in some doubt; see the notes after the results.", "values": {"anisotropy_constant_MJ_per_m3": -1.79, "anisotropy_energy_meV_per_magnetic_atom": -0.42, "easy_plane_at_right_angles_to": "c", "direction_is_clear_of_the_k_point_error": true, "field_that_turns_it_out_of_the_plane_T": 5.9, "spin_magnetisation_T": 0.77, "orbital_moments_μB": {"spins along c": {"Fe": 0.068, "Si": 0.0}, "spins along a": {"Fe": 0.073, "Si": -0.002}}}, "structure": {"cell": {"a": 3.788, "c": 10.427}, "sites": [["Lu", "2a", 0, 0, 0], ["Fe", "4d", 0, 0.5, 0.25], ["Si", "4e", 0, 0, 0.388]], "relaxed_in": "r²SCAN", "starting_structure": "a calculated one from the Materials Project"}, "ground_state": {"method": "r²SCAN", "program": "dft", "energy_above_hull_meV_per_atom": 0, "magnetic_order": "ferromagnetic"}, "notes_on_the_results": {"notes": ["Spin–orbit coupling is added to the collinear state by second variation. In r²SCAN the spin moments within atomic spheres are Fe 2.54, Si −0.05 μB.", "The spins lie in the plane at right angles to c. Along c they cost 0.42 meV per magnetic atom more, so K = −1.79 MJ/m³, to within about 0.02 from the k-points and how they are summed.", "In meV per magnetic atom, the energy along a less that along c is made of −0.366 from spin–orbit coupling in second variation with smearing, +0.007 from removing the smearing and −0.058 from the dipolar fields between the atoms (without a sample's shape). Half the change in each element's spin–orbit energy is Lu −0.220, Fe −0.128, Si −0.002. That splits what two elements cause together equally between them, and would add up to the first part if second order were exact.", "Orbital moments are means over a site's atoms, projected on orthogonalised (Löwdin) atomic orbitals, in second variation, and positive where parallel to the atom's spin.", "As a magnet it has no easy axis, and so no magnetic hardness.", "The dipolar part is summed over the spin density of the run without spin–orbit coupling. It leaves out each atom's field on itself, taking an atom to be all the points that lie nearest to it. With touching spheres as the atoms, it would be −0.056 meV per magnetic atom, in place of −0.058.", "In its projected form, r²SCAN sees the spin density only along the direction that is being tested, so a tilt of the spins away from that direction has no exchange field.", "The finest k-mesh has 4,096 points. The directions' energies are summed on it by tetrahedra, which have no smearing but converge more slowly with the k-mesh. The density, the spin and orbital moments and the elements' shares have a Gaussian smearing of 0.1 eV. The PAW data and the cutoff, of 561 eV, are the defaults of the DFT code.", "The remaining notes are on the crystal's structure and ground state.", "Learned potentials relaxed some other structures of this formula and put them higher, and DFT didn't calculate them, so one may still be lower."]}, "run_times": {"this_property": ["r²SCAN single point (5 atoms, 512 k-points, spin-polarised): 19 s on 4 vCPUs (Intel Xeon).", "NumPy and SciPy, dipolar sum over the spin density: 4 s on 4 vCPUs (Intel Xeon).", "r²SCAN single point with force-theorem magnetic anisotropy, continued from the converged state, 2 runs (5 atoms, 512 k-points, spin-polarised): 51 s and 2.7 min (4,096-point k-mesh for the non-self-consistent bands) on 4 vCPUs (Intel Xeon).", "Together these used 16 vCPU-minutes."]}}